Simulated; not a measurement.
{"formula": "KLiTeCl6", "space_group": "P312", "property": "band gap", "method": {"name": "HSE06, without phonons or spin–orbit coupling, but for the values that name the coupling", "program": "dft", "known_error": "In our tests on 150 semiconductors to which it gave 1 to 4 eV, HSE06 missed the measured gap by 0.3 eV on average, and was up to about 1 eV too narrow in ionic ones."}, "notes": ["HSE06's band edges were sought on its k-mesh, at points where the ground state's bands lie at or near their edges, and where its own levels pointed to a narrower gap. So a place that symmetry doesn't fix is usually taken from those bands, and is only rough.", "The change that spin–orbit coupling makes to the gap is from HSE06 made self-consistent with it.", "In our tests on 16 gaps under 4 eV, HSE06 with the coupling was 0.2 eV narrower than measured on average, and it can be 1 eV narrower in an ionic crystal.", "Coordinates of k are in the reciprocal axes of the conventional cell."], "structure": {"cell": {"a": 6.597, "c": 6.701}, "sites": [["K", "1a", 0, 0, 0], ["Li", "1d", "1/3", "2/3", 0.5], ["Te", "1f", "2/3", "1/3", 0.5], ["Cl", "6l", 0.3687, -0.0005, 0.7185]], "relaxed_in": "r²SCAN+rVV10", "starting_structure": "a calculated one from the Alexandria database"}, "values": {"band_gap_eV": 3.8, "gap_type": "direct", "valence_top_at": "near k = (0.33, 0.33, 0.24)", "conduction_bottom_at": "near k = (0.33, 0.33, 0.24)", "least_direct_gap_eV": 3.8, "band_gap_with_spin_orbit_eV": 3.42, "least_direct_gap_with_spin_orbit_eV": 3.42}, "ground_state": {"method": "r²SCAN+rVV10", "program": "dft", "energy_above_hull_meV_per_atom": 26, "band_gap_eV": 3.25, "band_gap_with_spin_orbit_eV": 2.89, "magnetic_order": "none"}, "run_times": {"this_property": ["HSE06 single point with band energies, 2 runs (9 atoms, 3×3×3 k-mesh): 16 s (bands at 3 k-points) and 33 s (bands at 4 k-points) on 16 vCPUs (Intel Xeon).", "HSE06+SOC single point with band energies (9 atoms, 3×3×3 k-mesh, bands at 3 k-points): 4.2 min on 16 vCPUs (Intel Xeon).", "Together these used 80 vCPU-minutes."]}}